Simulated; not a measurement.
{"formula": "HoAgSn", "space_group": "P6_3mc", "property": "surface energy and work function", "of": {"face": "(0 0 0 1)", "terminations": ["Ag, with Sn at 0.72 Å beneath it as cut", "Ho, with Sn at 1.63 Å beneath it as cut"]}, "method": {"name": "r²SCAN on a slab", "program": "our DFT code", "known_error": "In our r²SCAN tests, work functions were 0.2 eV too low on average and up to 0.7 (37 faces of 16 crystals), and five elements' mean surface energies within 21% of measurement; compounds' are untested."}, "notes": ["The surface stress is rough: in our test on one face of a metal, it went from 0.8 to 1.9 N/m with the mesh and the thickness.", "The cut breaks 15.8 Ho–Ag (3.02 Å), 15.8 Ho–Sn (3.40 Å), 5.3 Ag–Sn (2.97 Å) and 5.3 Ho–Ho (3.69 Å) bonds per nm², for the two new faces together.", "The slab's two sides differ, so its energy and stress are their means, and any pair of numbers is in the order of the terminations.", "The slab is bare and stoichiometric. A learned potential (PET-OMat) chose its cut and starting positions, from which r²SCAN relaxed it, with its middle held. A reconstruction may have been missed, and no other thickness was tried.", "The values leave out spin–orbit coupling.", "The remaining notes are on the crystal's structure and ground state.", "Ho is calculated as trivalent, with its 4f electrons held in the core, so their moment and levels are left out. Its PAW file is pslibrary's, regenerated with an added f projector that was set by agreement with VASP.", "The ground state's values with spin–orbit coupling are our DFT code's without it, plus the changes that VASP finds in r²SCAN, since our DFT code can't add it with our PAW files that hold 4f electrons in the core."], "caution": "The crystal's structure or ground state is in some doubt; see the notes after the results.", "values": {"mean_surface_energy_J_per_m2": 1.4, "work_function_eV": [4.88, 3.12], "mean_tensile_surface_stress_averaged_over_directions_N_per_m": 0.2, "outer_atoms_move_out_from_slab_middle_A": [{"Ag": -0.5}, {"Ho": -0.21}]}, "structure": {"cell": {"a": 4.684, "c": 7.384}, "sites": [["Ho", "2a", 0, 0, 0], ["Ag", "2b", "1/3", "2/3", 0.1812], ["Sn", "2b", "1/3", "2/3", 0.7793]], "relaxed_in": "r²SCAN", "starting_structure": "a calculated one from the Materials Project", "slab": {"atoms": 12, "thickness_A": 14.8, "surface_cell": {"a": 4.68, "b": 4.68, "gamma": 120.0}}}, "ground_state": {"method": "r²SCAN", "program": "our DFT code", "energy_above_hull_meV_per_atom": 0, "magnetic_order_without_4f_moments": "none"}, "notes_on_the_results": {"notes": ["Another cut of this face gives 1.37 J/m², as the mean of its two sides.", "The remaining notes are on the crystal's structure and ground state.", "Learned potentials relaxed some other structures of this formula and put them higher, and DFT didn't calculate them, so one may still be lower."]}, "run_times": {"this_property": ["The learned potential PET-OMat, first guess at the structure, which DFT may not use (6 atoms): 12 s on 4 vCPUs (AMD EPYC).", "The learned potential PET-OMat, screening and relaxations of candidate slabs, 3 runs (at most 112 atoms): from 24 s (1 face) to 4.0 min (12 faces) on 16 vCPUs (AMD EPYC), summing to 5.4 min.", "Our DFT code, r²SCAN relaxation in a fixed cell, 6 runs (cell with vacuum): from 15 s (12 atoms, 64 k-points, 4 steps) to 5.0 min (60 atoms, 16 k-points, 6 steps) on 16 vCPUs (AMD EPYC), summing to 11 min.", "Our DFT code, r²SCAN single point, 7 runs: from 34 s (12 atoms, 756 k-points) to 4.2 min (60 atoms, 30 k-points, cell with vacuum) on 16 vCPUs, summing to 11 min.", "Our DFT code, r²SCAN single point, 4 runs: from 21 s (6 atoms, 1,296 k-points) to 85 s (6 atoms, 1,536 k-points) on 4 vCPUs (AMD EPYC), summing to 3.8 min.", "Together these used 7.4 vCPU-hours.", "These runs were for 6 cuts of its faces together."]}}